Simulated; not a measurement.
{"formula": "PuMg2As2", "space_group": "P-3m1", "property": "magnetic ground state among collinear orders", "method": {"name": "r²SCAN", "program": "dft", "known_error": "On compounds of Ce, Yb and the actinides in our tests, it told rightly whether a magnet has a net moment or is an antiferromagnet in 29 of 41, and gave moments to 30 of 43 that have no magnetic order."}, "notes": ["The moments are spins alone, and a site's is that within a sphere whose radius is about 0.4 of its atom's shortest bond.", "The values with spin–orbit coupling rest on a further run, with no atom moved and the spins started along c. All the others leave it out. A small change in an actinide's spin doesn't show that the coupling matters little.", "The polarisation is averaged over about 0.1 eV.", "A partly filled 5f shell has several states in r²SCAN, and a calculation can end in one that is up to 0.1 eV per atom above the lowest, with another gap and another ranking of the magnetic orders. In our tests, r²SCAN's volumes for metals with moments on plutonium ran from 6% too small to 10% too large.", "The moments on plutonium are the spins alone, without the orbital moment, which opposes the spin and is usually as large or larger. The real moments on plutonium, and their order, may be quite different, and in many such metals they vanish. With five 5f electrons plutonium's real moment is about 1 μB at most, and with six it is zero, so a larger spin here doesn't mean a larger real moment.", "r²SCAN can give a metal moments that are too large, or that the real one lacks, and can choose the wrong order."], "caution": "Some of these results are doubtful; see the notes after them.", "structure": {"cell": {"a": 4.335, "c": 7.111}, "sites": [["Pu", "1a", 0, 0, 0], ["Mg", "2d", "1/3", "2/3", 0.3641], ["As", "2d", "1/3", "2/3", 0.7484]], "relaxed_in": "r²SCAN", "starting_structure": "a calculated one from the Open Quantum Materials Database"}, "values": {"magnetic_order": "ferromagnetic", "kind_of_order_is_decided_in_this_method": true, "net_moment_μB_per_formula_unit": 6.0, "magnetisation_T": 0.6, "site_moments_μB": {"Pu": 5.28, "As": -0.04}, "spin_polarisation_at_fermi_level_percent": 94, "with_spin_orbit": {"sizes_of_spin_moments_μB": {"Pu": 5.07}, "net_spin_moment_μB_per_formula_unit": 5.81}, "without_it_on_the_same_k_points": {"sizes_of_spin_moments_μB": {"Pu": 5.28}, "net_spin_moment_μB_per_formula_unit": 5.99}, "list_of_orders": [{"order": "parallel spins", "energy_meV_per_magnetic_atom": 0}, {"order": "spins opposed in none of the Pu–Pu pairs at 4.34 Å and all at 7.11 Å", "energy_meV_per_magnetic_atom": 8.2}, {"order": "spins opposed in 1/3 of the Pu–Pu pairs at 4.34 Å and none at 7.11 Å", "energy_meV_per_magnetic_atom": 105}, {"order": "spins opposed in 2/3 of the Pu–Pu pairs at 4.34 Å and all at 7.11 Å", "energy_meV_per_magnetic_atom": 113}]}, "ground_state": {"method": "r²SCAN", "program": "dft", "energy_above_hull_meV_per_atom": 0}, "notes_on_the_results": {"notes": ["By their coarse meshes of k-points, the list's energies can be several meV off.", "This is the lowest state found from five collinear starts. The list's distances and energies, per Pu, are from rougher runs with fewer k-points, on the structure relaxed from parallel spins. With the full k-points, and relaxed only where that promised a gain, the best other state lies 8.2 meV per Pu higher. The list leaves out further states, from +114 up.", "The minority spin has a gap of 1.75 eV, with the Fermi level within 0.05 eV of its upper edge. DFT can miss strong correlation in the 5f bands of plutonium, so the real states at the Fermi level may be quite different."]}}